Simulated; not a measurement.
{"formula": "Y5AgSe8", "space_group": "F-43m", "property": "relaxed structure and formation energy", "method": {"name": "r²SCAN+rVV10", "program": "dft", "known_error": "On compounds with a large volume per atom in our tests, it missed measured formation enthalpies by 0.06 eV per atom and volumes by 1.7% on average. Its competing phases and elements may have used any of our builds. Put on one zero, their energies agreed within 0.13 meV per atom in nine of ten, but about one magnetic run in fifty ended in another state."}, "notes": ["A learned potential took the relaxation's first steps, and DFT finished it. No distortion of lower symmetry was looked for, except any that an order of spins or orbitals brings, so the crystal may be unstable against one.", "The hull is built from a list of measured and predicted phases of these elements, in the same method. Most of those were relaxed by a learned potential and then loosely by DFT, which in a few left the potential's cell as it was.", "In our tests the cohesive energies of 22 transition metals missed by 0.4 eV per atom on average, and a compound carries its elements' errors in proportion.", "A label such as Y1 counts that element's sites, in the structure's order.", "The formation energy is relative to fcc Ag, hcp Y (ferromagnetic in r²SCAN+rVV10, unlike the real metal; the moments lower that metal by about 40 meV per Y atom) and trigonal Se.", "r²SCAN+rVV10 puts Cu's and Ag's filled d levels too high, so such a compound's gap is typically 0.6 to 1.1 eV too narrow, and can close."], "values": {"formation_energy_eV_per_atom": -1.91, "energy_above_hull_meV_per_atom": 64, "cohesive_energy_eV_per_atom": 5.23, "band_gap_eV": 2.0, "gap_is_direct": true, "least_direct_gap_eV": 2.0, "density_g_per_cm3": 4.84, "volume_Å3_per_atom": 29.01, "magnetic_order": "none", "dimensions_of_bonding": 3, "is_polar": false, "nearest_neighbours_Å": {"Ag–Se": 2.67, "Y–Se": 2.72}, "neighbours": {"Ag": "4 Se at 2.67 Å [AgSe₄ tetrahedron]", "Y1": "4 Se at 2.72 Å [YSe₄ tetrahedron]", "Y2": "6 Se (3 at 2.81 and 3 at 2.90 Å) [YSe₆ octahedron, angles 84 to 93°]", "Se1": "4 Y (1 at 2.72 and 3 at 2.90 Å)", "Se2": "1 Ag at 2.67 Å and 3 Y at 2.81 Å"}, "lowest_mixture_of_other_formulas": [{"formula": "Y2Se3", "space_group": "Fddd", "share_of_atoms": 0.714, "formation_energy_eV_per_atom": -2.192, "structure_is_from": "the Materials Project"}, {"formula": "YAgSe2", "space_group": "P-42_1m", "share_of_atoms": 0.286, "formation_energy_eV_per_atom": -1.43, "structure_is_by_analogy": true}], "energy_above_that_mixture_meV_per_atom": 64}, "structure": {"cell": {"a": 11.756}, "sites": [["Ag", "4a", 0, 0, 0], ["Y", "4c", 0.25, 0.25, 0.25], ["Y", "16e", 0.6296, 0.6296, 0.6296], ["Se", "16e", 0.3836, 0.3836, 0.3836], ["Se", "16e", 0.8691, 0.8691, 0.8691]], "relaxed_in": "r²SCAN+rVV10", "before_relaxation": {"source": "a calculated one from the Alexandria database", "space_group": "F-43m", "cell": {"a": 11.87}, "sites": [["Ag", "4a", 0, 0, 0], ["Y", "4c", 0.25, 0.25, 0.25], ["Y", "16e", 0.6298, 0.6298, 0.6298], ["Se", "16e", 0.3835, 0.3835, 0.3835], ["Se", "16e", 0.8686, 0.8686, 0.8686]]}}, "notes_on_the_results": {"notes": ["Through its 4 Se, Ag shares corners with 12 Y. Through its 4 Se, Y1 shares corners with 12 Y (Y–Se–Y 121°). Through its 6 Se, Y2 shares edges with 6 Y, and corners with 3 Ag and 3 Y (Y–Se–Y 121°).", "Another structure of this formula, one built by analogy in space group I-4, lies 25 meV per atom below the crystal. That structure has a formation energy of −1.935 eV per atom and 23.2 Å³ per atom, and is listed with 14 atoms in its primitive cell. On its own mesh of k-points, that structure's gap is 1.8 eV in r²SCAN+rVV10.", "No moments survive from a start with parallel spins.", "The band gap is direct, at Γ."]}, "run_times": {"relaxation_and_ground_state": ["The learned potential PET-MAD, first guess at the structure, which DFT may not use (14 atoms): 16 s on 4 vCPUs (AMD EPYC).", "r²SCAN+rVV10 single point, 2 runs (14 atoms): 18 s (5×5×5 k-mesh) and 22 s (3×3×3 k-mesh, spin-polarised) on 4 vCPUs (AMD EPYC).", "r²SCAN+rVV10 relaxation (14 atoms, 3×3×3 k-mesh, 5 steps): 18 s on 4 vCPUs (AMD EPYC).", "r²SCAN+rVV10 single point with band energies, 2 runs (14 atoms, 3×3×3 k-mesh): 13 s (bands at 2 k-points) and 36 s (bands at 22 k-points) on 4 vCPUs (AMD EPYC).", "Together these used 8.2 vCPU-minutes."]}}